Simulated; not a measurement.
{"formula": "Sc2Ir2Ga", "space_group": "Immm", "property": "plasma frequency and Fermi velocity", "method": {"name": "r²SCAN", "program": "The DFT code and BoltzTraP2 26.3.1", "known_error": "In our tests on 28 metals, its plasma frequencies missed the measured ones by 13% in the median and were mostly too high, most of all in the magnets Fe and FeSn, at 1.7 and 2.6 times the measured."}, "notes": ["BoltzTraP2 interpolated the bands from 7519 irreducible k-points. The sums over the Fermi surface are at 300 K, without spin–orbit coupling. The plasma frequency is Drude's, unscreened. All electrons are taken to have one mean free path λ, which isn't calculated. Correlations that make electrons heavier are left out."], "values": {"plasma_frequency_eV": 3.85, "rms_fermi_velocity_1e5_m_per_s": 4.76, "resistivity_times_mean_free_path_1e-16_ohm_m2": 17.0, "lowest_plasma_frequency_eV": 2.91, "highest_plasma_frequency_eV": 5.14, "resistivity_times_mean_free_path_along_best_axis_1e-16_ohm_m2": 10.4, "resistivity_times_mean_free_path_along_worst_axis_1e-16_ohm_m2": 26.3}, "structure": {"cell": {"a": 4.065, "b": 5.63, "c": 7.728}, "sites": [["Sc", "4i", 0, 0, 0.3002], ["Ir", "4g", 0, 0.2651, 0], ["Ga", "2b", 0, 0.5, 0.5]], "relaxed_in": "r²SCAN", "starting_structure": "a calculated one from the Alexandria database"}, "ground_state": {"method": "r²SCAN", "program": "dft", "energy_above_hull_meV_per_atom": 52, "magnetic_order": "none"}, "notes_on_the_results": {"notes": ["The plasma frequency is 5.14 eV along a, 3.08 along b and 2.91 along c, with a root mean square of 3.85. On their own k-mesh, these sums have 0.44 states per eV and atom at the Fermi level.", "The resistivity times λ is 10.4 × 10⁻¹⁶ Ω m² along a, 23.7 along b and 26.3 along c, with a harmonic mean of 17.0."]}, "run_times": {"this_property": ["r²SCAN single point with band energies, 6 runs (5 atoms, 576 k-points): from 14 s (bands at 136 k-points) to 25 s (bands at 320 k-points) on 4 vCPUs (AMD EPYC), summing to 2.0 min.", "r²SCAN single point with band energies, 7 runs (5 atoms, 576 k-points): from 10 s (bands at 911 k-points) to 15 s (bands at 1,880 k-points) on 16 vCPUs (AMD EPYC), summing to 89 s.", "BoltzTraP2, band interpolation and Boltzmann transport, 4 runs (5 atoms, 4 bands): from 4 s (356 irreducible k-points) to 41 s (2,547 irreducible k-points) on 4 vCPUs (AMD EPYC), summing to 57 s.", "BoltzTraP2, band interpolation and Boltzmann transport (5 atoms, 4 bands, 7,519 irreducible k-points): 3.2 min on 32 vCPUs (AMD EPYC).", "Together these used 2.3 vCPU-hours."]}}